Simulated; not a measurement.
{"formula": "Mo4Rh5Zn", "space_group": "P4/mmm", "property": "plasma frequency and Fermi velocity", "method": {"name": "r²SCAN", "program": "The DFT code and BoltzTraP2 26.3.1", "known_error": "In our tests on 28 metals, its plasma frequencies missed the measured ones by 13% in the median and were mostly too high, most of all in the magnets Fe and FeSn, at 1.7 and 2.6 times the measured."}, "notes": ["BoltzTraP2 interpolated the bands from 918 irreducible k-points. The sums over the Fermi surface are at 300 K, without spin–orbit coupling. The plasma frequency is Drude's, unscreened. All electrons are taken to have one mean free path λ, which isn't calculated. Correlations that make electrons heavier are left out."], "values": {"plasma_frequency_eV": 6.4, "rms_fermi_velocity_1e5_m_per_s": 6.67, "resistivity_times_mean_free_path_1e-16_ohm_m2": 8.31, "lowest_plasma_frequency_eV": 5.02, "highest_plasma_frequency_eV": 6.99, "resistivity_times_mean_free_path_along_best_axis_1e-16_ohm_m2": 6.96, "resistivity_times_mean_free_path_along_worst_axis_1e-16_ohm_m2": 13.6}, "structure": {"cell": {"a": 2.754, "c": 18.804}, "sites": [["Mo", "2g", 0, 0, 0.1029], ["Mo", "2g", 0, 0, 0.3085], ["Rh", "1c", 0.5, 0.5, 0], ["Rh", "2h", 0.5, 0.5, 0.2048], ["Rh", "2h", 0.5, 0.5, 0.4057], ["Zn", "1b", 0, 0, 0.5]], "relaxed_in": "r²SCAN", "starting_structure": "a calculated one from the Alexandria database"}, "ground_state": {"method": "r²SCAN", "program": "dft", "energy_above_hull_meV_per_atom": 8, "magnetic_order": "none"}, "notes_on_the_results": {"notes": ["The plasma frequency is 6.99 eV in the ab plane and 5.02 along c, with a root mean square of 6.40. On their own k-mesh, these sums have 0.50 states per eV and atom at the Fermi level.", "The resistivity times λ is 6.96 × 10⁻¹⁶ Ω m² in the ab plane and 13.6 along c, with a harmonic mean of 8.31."]}, "run_times": {"this_property": ["r²SCAN single point with band energies (10 atoms, 392 k-points, bands at 77 k-points): 20 s on 4 vCPUs (AMD EPYC).", "r²SCAN single point with band energies, 6 runs (10 atoms, 392 k-points): from 12 s (bands at 165 k-points) to 21 s (bands at 918 k-points) on 16 vCPUs (AMD EPYC), summing to 98 s.", "BoltzTraP2, band interpolation and Boltzmann transport, 4 runs (10 atoms, 16 bands): from 10 s (77 irreducible k-points) to 20 s (918 irreducible k-points) on 4 vCPUs (AMD EPYC), summing to 57 s.", "Together these used 31 vCPU-minutes."]}}